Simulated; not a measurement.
{"formula": "ZrCrB4", "space_group": "Pbam", "property": "magnetic moments under pressure", "method": {"name": "r²SCAN, from cells of slightly less and more volume with the shape and atoms relaxed, at 0 K", "program": "dft", "known_error": "In our tests of r²SCAN on three strongly magnetic metals, the net moment's fall with pressure was within 12% of the measured one in two of them, but three times too small in YFe₂, and in 29 crystals whose d ln m/d ln V was 1 or more, another meta-GGA found no magnetic order in half, and typically differed by a factor of two in the rest."}, "notes": ["The remaining notes are on the crystal's structure and ground state.", "r²SCAN can give a metal moments that are too large, or that the real one lacks, and can choose the wrong order."], "structure": {"cell": {"a": 5.832, "b": 11.272, "c": 3.305}, "sites": [["Zr", "4g", 0.1259, 0.1506, 0], ["Cr", "4g", 0.1294, 0.4145, 0], ["B", "4h", 0.0254, 0.6936, 0.5], ["B", "4h", 0.1157, 0.5476, 0.5], ["B", "4h", 0.1331, 0.9677, 0.5], ["B", "4h", 0.211, 0.8132, 0.5]], "relaxed_in": "r²SCAN", "starting_structure": "a calculated one from the Open Quantum Materials Database"}, "values": {"log_moment_slope_with_log_volume": 2.75, "hydrostatic_bulk_modulus_GPa": 245}, "ground_state": {"method": "r²SCAN", "program": "dft", "energy_above_hull_meV_per_atom": 0, "magnetic_order": "antiferromagnetic"}, "notes_on_the_results": {"notes": ["With 2% less and more volume (steps of 0.02 in ln V), and the shape and atoms relaxed, in the same magnetic order, the pressure changes by +5.11 and −4.70 GPa, which is a bulk modulus of 245 GPa. Each 1% of volume changes a by 0.30%, b by 0.30% and c by 0.40%.", "The integral of the spin density's size, which is 0.28 μB per atom, changes by −5.39% when squeezed and by +5.62% when stretched, so d ln m/d ln V is 2.75."]}, "run_times": {"this_property": ["r²SCAN relaxation in a fixed cell, 7 runs (48 atoms, 216 k-points, spin-polarised): from 91 s (2 steps) to 3.0 min (4 steps) on 16 vCPUs (Intel Xeon), summing to 15 min."]}}